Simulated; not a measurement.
{"material": "amorphous SiO₂/largely crystalline HfO₂ with an oxide layer of 75% Te and 25% Sr", "family": "dipole layers between amorphous silica and largely crystalline hafnia", "design": {"dopant": "Sr", "codopant": "Te", "share": 75}, "added_cations_1e14_per_cm2": {"Sr": 1.81, "Te": 5.44}, "method": "Learned potentials made this structure. NEP89 quenched the two films, and PET-MAD relaxed them, and then, with every mass set to 25 u, melted the middle of the stack at 5000 K, held it at 3200 K for 4.5 ps, cooled it to 1400 K in 9 ps and then to 100 K, and relaxed it. r²SCAN at 500 eV (PAW, Γ point, dipole correction) then relaxed it for up to 12 steps, towards 0.12 eV/Å. Atoms tagged 0 stayed where the potentials put them, and those tagged 2 moved as one body. The undoped stacks' and crystalline oxides' values were calculated beforehand in the DFT code, with the same PAW files. A threshold shift is the vacuum step of a blank, which is the same stack with a layer of HfO₂, less this stack's.", "check_against_measurements": "This method missed its check: for six elements, differences between mean shifts were 0.32 V off, where 0.25 was allowed and predicting no change gives 0.44. That supports a large change's direction, and not its size. The other quantities are unchecked. Measured with Sr alone, in other stacks: the most negative of five caps of unknown dose (Kirsch et al., Applied Physics Letters, 2008), whose shifts were 0.25 to 0.6 V in size (Sivasubramani et al., VLSI Symposium 2007). No measured shift was compared for Te.", "limits": "There is no silicon channel, gate metal or fixed charge, and the layer was put at the interface by hand. The potentials have no explicit long-range electrostatics. PET-MAD's energies favour large dipoles more than r²SCAN's do, so it probably exaggerates differences between layers. The slab's free faces can set its gap. The melt's height is fixed by an assumed volume for each oxide, which the added thickness mostly repeats.", "note": "This is one small glass. Its step scatters from glass to glass by 0.6 to 1.2 V, depending on the layer, so only the mean of many is a prediction. A state's shares are as the DFT code divides it among the atoms, and another division would give other shares.", "zero_of_the_shifts": "The blank only adds HfO₂ to HfO₂, which should shift nothing, yet its vacuum step lies 0.26 ± 0.05 V from that of the stack with no layer, for an unknown cause. So the zero of these shifts is unsure by about that much, and those from the blank were mostly more negative than the measured ones.", "threshold_shift_of_all_cells_V": {"mean": -0.873, "standard_error": 0.079, "cells": 127, "mean_from_the_stack_with_no_layer": -0.61}, "r2SCAN": {"vacuum_step_hafnia_less_silica_eV": -1.326, "slab_gap_eV": 3.212, "highest_filled_state_shares": {"O": 0.96, "Si": 0.0, "Hf": 0.04, "Sr": 0.0, "Te": 0.0}, "lowest_empty_state_shares": {"O": 0.41, "Si": 0.0, "Hf": 0.03, "Sr": 0.0, "Te": 0.55}, "threshold_shift_V": -0.319, "largest_force_left_eV_per_angstrom": 0.111, "dopants": {"Sr": {"effective_coordination_number": 6.76, "oxygen_bond_angstrom": 2.642, "share_of_its_oxygens_on_Si": 0.27, "share_of_its_oxygens_on_Hf": 0.73}, "Te": {"effective_coordination_number": 3.07, "oxygen_bond_angstrom": 1.897, "share_of_its_oxygens_on_Si": 0.06, "share_of_its_oxygens_on_Hf": 0.78}}, "Si_O_Si_bridges": 48, "oxygens_on_one_Si": 2, "O_O_bonds": 0}, "structure_from_the_learned_potentials": {"cell_angstrom": [10.5, 10.5, 30.0], "elements": "O Si Si O O Si Si O O Si O O Si O O O O O Si O O O O O O O O O Si O O Si O O O Si Si O O O Si O O O Si O O Si O O Si Si Si O Si O O O O Si O O Si Si Si O Si Si O O O O O O Hf O Hf Hf O O O O Hf Hf O Hf O O O O O O Hf Hf O O Hf Hf O O Hf O O Hf Hf O O O O Hf Hf O O Hf O O Hf O O O O O Hf O O Hf O Hf O Hf O O O O Hf O O O Hf O O O O Hf Sr O O O O O O O Te O Sr O O O Te Te O Te O O Te Te", "tags": "0111010000010110100011110101010100000000111101111010001110010101110110011122112221212211122212112211221222211112112111221212121112222212112211211111111111111111111111", "positions_angstrom": [[0.079, 10.281, 7.75], [7.498, 2.808, 11.935], [6.996, 5.606, 10.854], [1.229, 3.544, 9.869], [1.404, 2.57, 7.547], [6.586, 3.254, 9.17], [5.028, 10.358, 7.115], [2.867, 2.865, 5.436], [10.083, 4.404, 7.77], [9.795, 4.608, 6.159], [2.537, 8.238, 8.519], [7.632, 2.651, 10.239], [1.362, 2.436, 5.925], [8.959, 8.587, 12.072], [4.539, 0.356, 11.035], [9.0, 10.304, 5.591], [7.858, 6.912, 10.44], [5.268, 10.115, 8.694], [1.043, 3.939, 8.346], [8.203, 4.44, 5.808], [8.74, 9.196, 9.426], [5.665, 6.179, 11.608], [0.681, 2.302, 11.988], [0.078, 10.374, 12.179], [4.459, 1.349, 6.811], [0.651, 8.817, 13.805], [0.972, 0.906, 5.535], [4.52, 8.206, 10.331], [0.024, 10.211, 6.113], [1.684, 4.664, 12.141], [4.045, 9.175, 6.582], [4.708, 1.987, 11.031], [6.815, 3.069, 7.591], [0.403, 8.743, 5.592], [2.076, 5.134, 7.952], [9.358, 0.05, 8.803], [3.682, 5.298, 8.174], [0.218, 3.483, 5.398], [10.279, 6.094, 5.709], [7.656, 1.917, 5.472], [4.318, 6.701, 10.877], [1.32, 6.309, 10.013], [7.658, 4.526, 11.904], [3.283, 2.659, 11.41], [0.621, 7.326, 6.332], [3.964, 5.577, 9.752], [5.89, 2.338, 12.112], [5.254, 9.633, 10.226], [6.698, 9.36, 10.934], [2.228, 7.192, 6.121], [0.161, 8.666, 12.15], [4.264, 2.882, 6.283], [7.805, 0.562, 6.337], [8.265, 0.832, 7.882], [10.108, 1.217, 11.483], [5.169, 2.544, 9.589], [6.591, 4.859, 9.478], [6.435, 10.212, 6.332], [4.238, 3.925, 7.54], [1.613, 6.194, 11.596], [4.31, 6.599, 7.42], [0.721, 8.705, 10.484], [3.308, 7.849, 7.13], [1.783, 3.255, 11.342], [1.14, 7.738, 9.231], [9.958, 1.066, 9.895], [7.058, 3.302, 6.02], [8.065, 8.496, 10.725], [3.098, 6.793, 11.933], [5.545, 3.432, 5.403], [0.199, 7.421, 7.916], [9.546, 5.086, 14.175], [9.491, 7.238, 21.008], [0.417, 0.828, 15.013], [4.159, 3.779, 23.076], [0.277, 3.782, 24.55], [4.9, 9.153, 20.292], [8.285, 8.836, 20.57], [5.574, 5.534, 22.593], [3.045, 5.529, 22.788], [2.719, 0.278, 24.599], [8.512, 7.816, 16.241], [6.822, 2.028, 24.176], [8.46, 5.553, 20.397], [8.296, 5.529, 22.788], [6.823, 9.028, 24.176], [4.172, 0.331, 20.974], [1.615, 0.644, 20.197], [2.174, 0.637, 16.931], [7.968, 7.278, 24.6], [5.528, 3.782, 24.548], [5.572, 2.032, 22.591], [4.525, 0.621, 17.318], [1.574, 9.027, 24.178], [1.418, 3.186, 20.027], [6.798, 4.526, 19.643], [1.573, 5.528, 24.179], [4.16, 7.279, 23.077], [3.911, 9.414, 15.576], [4.89, 1.355, 15.458], [1.573, 2.028, 24.176], [0.278, 0.282, 24.55], [6.73, 9.119, 14.51], [9.41, 3.779, 23.076], [9.41, 7.281, 23.076], [0.277, 7.284, 24.552], [0.323, 2.033, 22.593], [9.387, 5.901, 18.733], [9.24, 0.188, 20.887], [10.107, 7.507, 17.66], [5.214, 5.647, 20.404], [3.046, 9.028, 22.788], [5.563, 4.465, 17.062], [7.125, 3.383, 17.998], [7.969, 0.278, 24.599], [9.436, 3.83, 20.956], [1.733, 9.799, 15.116], [0.522, 6.097, 16.511], [2.718, 7.276, 24.601], [3.045, 2.031, 22.787], [6.952, 7.048, 20.615], [8.295, 9.03, 22.788], [1.637, 9.82, 18.614], [2.719, 3.778, 24.602], [8.879, 8.956, 18.662], [9.409, 0.28, 23.075], [6.69, 9.861, 19.845], [3.122, 2.136, 20.335], [10.417, 0.637, 18.406], [4.158, 0.28, 23.075], [5.527, 0.283, 24.549], [0.324, 5.534, 22.594], [8.295, 2.03, 22.786], [5.527, 7.282, 24.552], [8.095, 0.367, 18.207], [0.324, 9.032, 22.592], [1.053, 7.964, 19.09], [7.661, 2.924, 13.794], [6.824, 5.528, 24.178], [5.574, 9.032, 22.593], [4.138, 7.315, 20.921], [4.178, 3.878, 20.974], [7.969, 3.778, 24.601], [10.334, 1.944, 20.296], [1.459, 5.764, 20.38], [5.472, 6.888, 18.489], [6.463, 9.768, 17.164], [8.603, 2.274, 18.941], [3.759, 9.576, 18.616], [3.555, 5.254, 18.975], [1.216, 3.569, 15.416], [0.831, 8.963, 16.77], [0.232, 1.701, 16.681], [3.862, 1.974, 18.562], [8.794, 10.406, 14.087], [0.461, 6.991, 12.34], [2.843, 0.342, 13.682], [6.351, 1.585, 17.878], [7.779, 4.569, 14.646], [0.886, 5.273, 14.862], [8.202, 3.886, 16.358], [6.669, 8.191, 16.115], [8.838, 0.916, 16.442], [8.663, 1.6, 12.159], [4.634, 0.032, 14.118], [4.341, 5.856, 17.387]]}, "structure_after_r2SCAN": {"cell_angstrom": [10.5, 10.5, 30.0], "elements": "O Si Si O O Si Si O O Si O O Si O O O O O Si O O O O O O O O O Si O O Si O O O Si Si O O O Si O O O Si O O Si O O Si Si Si O Si O O O O Si O O Si Si Si O Si Si O O O O O O Hf O Hf Hf O O O O Hf Hf O Hf O O O O O O Hf Hf O O Hf Hf O O Hf O O Hf Hf O O O O Hf Hf O O Hf O O Hf O O O O O Hf O O Hf O Hf O Hf O O O O Hf O O O Hf O O O O Hf Sr O O O O O O O Te O Sr O O O Te Te O Te O O Te Te", "tags": "0111010000010110100011110101010100000000111101111010001110010101110110011122112221212211122212112211221222211112112111221212121112222212112211211111111111111111111111", "positions_angstrom": [[0.079, 10.281, 7.75], [7.409, 2.814, 11.927], [6.952, 5.602, 10.818], [1.181, 3.552, 9.873], [1.404, 2.57, 7.547], [6.529, 3.239, 9.158], [5.028, 10.358, 7.115], [2.867, 2.865, 5.436], [10.083, 4.404, 7.77], [9.795, 4.608, 6.159], [2.537, 8.238, 8.519], [7.56, 2.636, 10.236], [1.362, 2.436, 5.925], [8.881, 8.522, 12.041], [4.486, 0.344, 11.02], [9.0, 10.304, 5.591], [7.796, 6.905, 10.367], [5.268, 10.115, 8.694], [1.043, 3.939, 8.346], [8.203, 4.44, 5.808], [8.729, 9.188, 9.403], [5.641, 6.175, 11.609], [0.587, 2.323, 11.998], [-0.046, 10.359, 12.17], [4.459, 1.349, 6.811], [0.432, 8.822, 13.838], [0.972, 0.906, 5.535], [4.489, 8.2, 10.334], [0.024, 10.211, 6.113], [1.648, 4.664, 12.148], [4.045, 9.175, 6.582], [4.632, 1.978, 10.986], [6.815, 3.069, 7.591], [0.403, 8.743, 5.592], [2.076, 5.134, 7.952], [9.358, 0.05, 8.803], [3.682, 5.298, 8.174], [0.218, 3.483, 5.398], [10.279, 6.094, 5.709], [7.656, 1.917, 5.472], [4.291, 6.697, 10.881], [1.312, 6.321, 10.023], [7.626, 4.532, 11.865], [3.202, 2.62, 11.396], [0.621, 7.326, 6.332], [3.939, 5.574, 9.755], [5.793, 2.366, 12.068], [5.22, 9.627, 10.221], [6.671, 9.364, 10.911], [2.228, 7.192, 6.121], [0.074, 8.661, 12.145], [4.264, 2.882, 6.283], [7.805, 0.562, 6.337], [8.265, 0.832, 7.882], [10.023, 1.226, 11.505], [5.102, 2.525, 9.546], [6.525, 4.845, 9.458], [6.435, 10.212, 6.332], [4.238, 3.925, 7.54], [1.592, 6.193, 11.607], [4.31, 6.599, 7.42], [0.685, 8.709, 10.484], [3.308, 7.849, 7.13], [1.71, 3.253, 11.352], [1.133, 7.745, 9.234], [9.914, 1.072, 9.91], [7.058, 3.302, 6.02], [8.018, 8.48, 10.671], [3.081, 6.778, 11.948], [5.545, 3.432, 5.403], [0.199, 7.421, 7.916], [9.39, 4.966, 14.233], [8.891, 7.445, 20.952], [-0.026, 0.923, 14.956], [3.551, 3.98, 23.018], [-0.33, 3.983, 24.493], [4.345, 9.335, 20.276], [7.713, 9.04, 20.507], [4.967, 5.735, 22.536], [2.437, 5.73, 22.73], [2.111, 0.479, 24.541], [8.034, 8.064, 16.151], [6.215, 2.23, 24.119], [7.885, 5.76, 20.331], [7.688, 5.731, 22.731], [6.216, 9.229, 24.119], [3.592, 0.515, 20.926], [1.047, 0.841, 20.17], [1.644, 0.826, 16.93], [7.36, 7.479, 24.543], [4.92, 3.983, 24.491], [4.964, 2.233, 22.533], [4.007, 0.833, 17.32], [0.966, 9.228, 24.12], [0.855, 3.376, 19.976], [6.24, 4.713, 19.59], [0.966, 5.729, 24.121], [3.553, 7.481, 23.02], [3.515, 9.68, 15.59], [4.302, 1.678, 15.494], [0.966, 2.23, 24.119], [-0.33, 0.483, 24.492], [6.254, 9.3, 14.418], [8.803, 3.98, 23.019], [8.802, 7.482, 23.019], [-0.331, 7.485, 24.495], [-0.285, 2.234, 22.535], [8.804, 6.106, 18.664], [8.644, 0.401, 20.809], [9.588, 7.705, 17.616], [4.644, 5.841, 20.328], [2.438, 9.229, 22.731], [5.052, 4.627, 16.994], [6.6, 3.583, 17.943], [7.361, 0.479, 24.542], [8.85, 4.035, 20.894], [1.358, 9.953, 15.136], [0.056, 6.282, 16.525], [2.111, 7.477, 24.543], [2.437, 2.232, 22.73], [6.354, 7.248, 20.554], [7.688, 9.231, 22.731], [1.117, 10.003, 18.609], [2.112, 3.98, 24.544], [8.341, 9.145, 18.61], [8.802, 0.481, 23.018], [6.111, 10.034, 19.763], [2.564, 2.331, 20.306], [9.905, 0.822, 18.327], [3.551, 0.481, 23.018], [4.919, 0.485, 24.492], [-0.283, 5.735, 22.536], [7.688, 2.232, 22.729], [4.919, 7.484, 24.494], [7.564, 0.552, 18.14], [-0.284, 9.234, 22.535], [0.498, 8.153, 19.067], [7.482, 2.964, 13.758], [6.216, 5.729, 24.12], [4.966, 9.234, 22.536], [3.552, 7.498, 20.861], [3.577, 4.088, 20.923], [7.362, 3.979, 24.543], [9.767, 2.16, 20.243], [0.915, 5.906, 20.311], [4.901, 7.043, 18.39], [5.974, 9.959, 17.07], [8.108, 2.477, 18.836], [3.221, 9.763, 18.584], [3.009, 5.418, 18.88], [1.173, 3.839, 15.666], [0.36, 9.131, 16.742], [-0.302, 1.813, 16.606], [3.34, 2.174, 18.555], [8.479, 10.304, 14.01], [0.447, 7.007, 12.348], [2.416, 0.522, 13.667], [5.837, 1.779, 17.845], [7.555, 4.631, 14.554], [0.654, 5.426, 14.969], [7.735, 3.994, 16.312], [6.181, 8.389, 16.023], [8.36, 0.983, 16.356], [8.567, 1.605, 12.168], [4.198, 0.359, 14.155], [3.802, 5.989, 17.295]]}, "run_times": ["melt and quench of 2 cells with the learned potential PET-MAD, 64 runs (166 atoms): 2,461 to 4,590 s each on 4 vCPUs (AMD EPYC, Intel Xeon).", "r²SCAN relaxation, 128 runs (166 atoms): 135 to 1,340 s each on 16 vCPUs (AMD EPYC, Intel Xeon).", "HSE06 single point, 3 runs (166 atoms): 553 to 999 s each on 16 vCPUs (AMD EPYC, Intel Xeon)."]}